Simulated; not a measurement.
{"series": "V adatoms on faces of Ru", "what_changes": "the face", "about": "These values are gathered from the members' own records, and the series may have further members that aren't given here. A pair of members is compared in the methods that have both. The methods disagree on it if two put it in opposite orders, each by more than any stated margin, and it's otherwise too close to tell if one is within that margin. Signs are counted likewise. A percentage is null where the mean size is within the margin. Agreement between methods doesn't show that they're right.", "quantities": [{"quantity": "barrier for hopping, in the easiest direction, in eV", "methods_and_checks": ["Plane-wave PAW in the DFT code. Sites and paths were searched on a learned potential that was corrected to each member's first method, and were converged in every semilocal one, while any hybrid's values are single points. A barrier for hopping is the highest saddle on the lowest route that was found from the adatom's lowest site to a copy of it, less that site's energy. On flat faces, mostly of metals, r²SCAN+rVV10's barriers have a median error of 26% against 87 measurements, which misses our mark of 20%."], "members": [{"member": "Ru(0001)", "note": "Its own record lists a doubt.", "r²SCAN+rVV10": 0.472, "PBEsol": 0.476, "RPBE": 0.443}, {"member": "Ru(10-10)", "note": "Its own record lists a doubt.", "PBEsol": 0.282, "r²SCAN+rVV10": 0.284, "RPBE": 0.272}], "agreement": {"margin": 0.02, "all methods": {"on_each_member's_sign": {"agree": 2, "disagree": 0}, "on_each_pair's_order": {"agree": 1, "disagree": 0}}, "PBEsol against r²SCAN+rVV10": {"on_each_member's_sign": {"agree": 2, "disagree": 0}, "on_each_pair's_order": {"agree": 1, "disagree": 0}, "mean_difference": 0.001, "mean_absolute_difference_as_percent_of_the_mean_size": 0.8, "mean_absolute_difference_in_changes_between_members_as_percent_of_their_mean_size": 3.2}, "RPBE against r²SCAN+rVV10": {"on_each_member's_sign": {"agree": 2, "disagree": 0}, "on_each_pair's_order": {"agree": 1, "disagree": 0}, "mean_difference": -0.0205, "mean_absolute_difference_as_percent_of_the_mean_size": 5.4, "mean_absolute_difference_in_changes_between_members_as_percent_of_their_mean_size": 9.0}}}, {"quantity": "adsorption energy, in eV", "methods_and_checks": ["Plane-wave PAW in the DFT code. Sites and paths were searched on a learned potential that was corrected to each member's first method, and were converged in every semilocal one, while any hybrid's values are single points. An adsorption energy is from the clean slab and the free atom, and is negative where the atom binds. Against 26 measured adsorption energies of metal atoms, nearly all on metals, r²SCAN+rVV10's median error is 26% (0.53 eV; always guessing the measured median gives 15%), and it binds too strongly in 21. That misses our mark of 10%."], "members": [{"member": "Ru(0001)", "note": "Its own record lists a doubt.", "r²SCAN+rVV10": -4.984, "PBEsol": -5.944, "RPBE": -4.835}, {"member": "Ru(10-10)", "note": "Its own record lists a doubt.", "PBEsol": -6.084, "r²SCAN+rVV10": -5.077, "RPBE": -4.926}], "agreement": {"margin": 0.02, "all methods": {"on_each_member's_sign": {"agree": 2, "disagree": 0}, "on_each_pair's_order": {"agree": 1, "disagree": 0}}, "PBEsol against r²SCAN+rVV10": {"on_each_member's_sign": {"agree": 2, "disagree": 0}, "on_each_pair's_order": {"agree": 1, "disagree": 0}, "mean_difference": -0.983, "mean_absolute_difference_as_percent_of_the_mean_size": 19.6, "mean_absolute_difference_in_changes_between_members_as_percent_of_their_mean_size": 50.5}, "RPBE against r²SCAN+rVV10": {"on_each_member's_sign": {"agree": 2, "disagree": 0}, "on_each_pair's_order": {"agree": 1, "disagree": 0}, "mean_difference": 0.15, "mean_absolute_difference_as_percent_of_the_mean_size": 3.0, "mean_absolute_difference_in_changes_between_members_as_percent_of_their_mean_size": 2.2}}}]}